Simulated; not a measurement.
{"formula": "ScCoIn2", "space_group": "Cmcm", "property": "relaxed structure and formation energy", "method": {"name": "r²SCAN", "program": "dft", "known_error": "On magnetic metals in our tests, it missed measured formation enthalpies by 0.08 eV per atom and volumes by 2% on average. Its competing phases and elements may have used any of our builds. Put on one zero, their energies agreed within 0.13 meV per atom in nine of ten, but about one magnetic run in fifty ended in another state."}, "notes": ["The hull is built from a list of measured and predicted phases of these elements, in the same method. Most of those were relaxed by a learned potential and then loosely by DFT, which in a few left the potential's cell as it was.", "In our tests the cohesive energies of 22 transition metals missed by 0.4 eV per atom on average, and a compound carries its elements' errors in proportion.", "The states at the Fermi level are averaged over about 0.1 eV.", "The formation energy is relative to hcp Sc (ferromagnetic in r²SCAN, unlike the real metal; the moments lower that metal by about 40 meV per Sc atom), ferromagnetic fcc Co (lower in r²SCAN than its usual form) and tetragonal In.", "Our list of phases has no other structure of this formula, so none was compared.", "r²SCAN puts the magnetic metals Cr, Fe and Co too low in energy beside many of their compounds, so one that has been made can seem unstable, most of all where that element is among its competing phases. In our tests, the formation energies of CoSb, Co₂P, Zr₂Co, HfCo₂, FeGe, FeSi and Cr₃Si lay about 0.1 to 0.2 eV per atom above measured ones, but those of Pt's alloys with Cr or Fe (CrPt₃, FePt, FePt₃ and Fe₃Pt) lay about as far below.", "A non-collinear magnetic order, of which none was calculated, may be lower.", "r²SCAN can give a metal moments that are too large, or that the real one lacks, and can choose the wrong order."], "caution": "Some of these results are doubtful; see the notes after them.", "structure": {"cell": {"a": 3.431, "b": 10.595, "c": 8.398}, "sites": [["Sc", "4c", 0, 0.0641, 0.25], ["Co", "4c", 0, 0.7601, 0.25], ["In", "8f", 0, 0.3619, 0.044]], "relaxed_in": "r²SCAN", "before_relaxation": {"source": "a guess, made by putting other elements into a known structure and scaling its cell", "space_group": "Cmcm", "cell": {"a": 4.088, "b": 10.356, "c": 7.088}, "sites": [["Sc", "4c", 0, 0.0579, 0.25], ["Co", "4c", 0, 0.7848, 0.25], ["In", "8f", 0, 0.335, 0.0566]]}}, "values": {"formation_energy_eV_per_atom": -0.264, "energy_above_hull_meV_per_atom": 87, "cohesive_energy_eV_per_atom": 3.65, "band_gap_eV": 0.0, "states_at_fermi_level_per_eV_per_atom": 0.34, "unenhanced_sommerfeld_coefficient_mJ_per_K2_per_mol_of_atoms": 0.81, "density_g_per_cm3": 7.26, "volume_Å3_per_atom": 19.08, "magnetic_order": "antiferromagnetic", "kind_of_order_is_decided_in_this_method": true, "net_moment_μB_per_formula_unit": 0.0, "dimensions_of_bonding": 3, "is_polar": false, "nearest_neighbours_Å": {"Co–In": 2.66, "Sc–Co": 2.69}, "neighbours": {"Sc": "3 Co (2 at 2.69 and 1 at 3.22 Å, the nearest two 79° apart), 8 In (4 at 3.11 and 4 at 3.24 Å) and 2 Sc at 3.43 Å", "Co": "6 In (4 at 2.66 and 2 at 2.79 Å) and 3 Sc (2 at 2.69 and 1 at 3.22 Å)", "In": "3 Co (2 at 2.66 and 1 at 2.79 Å), 6 In (3 at 3.02, 2 at 3.43 and 1 at 3.46 Å) and 4 Sc (2 at 3.11 and 2 at 3.24 Å)"}, "shortest_distances_of_other_pairs_Å": {"Co–Co": 3.43}, "lowest_mixture_of_other_formulas": [{"formula": "ScIn2", "space_group": "Cmmm", "share_of_atoms": 0.75, "formation_energy_eV_per_atom": -0.467, "structure_is_from": "the Materials Project"}, {"formula": "Co", "share_of_atoms": 0.25}], "energy_above_that_mixture_meV_per_atom": 87}, "notes_on_the_results": {"notes": ["DFT reaches this structure both by itself and after a learned potential has taken the relaxation's first steps. No distortion of lower symmetry was looked for, except any that an order of spins or orbitals brings, so the crystal may be unstable against one.", "The crystal's relaxation moved far from the starting structure."]}, "run_times": {"relaxation_and_ground_state": ["The learned potential PET-OMat, first guess at the structure, which DFT may not use (8 atoms): 9 s on 4 vCPUs (AMD EPYC).", "r²SCAN single point, 11 runs (8 atoms): from 8 s (240 k-points, light settings) to 32 s (300 k-points, spin-polarised, light settings) on 4 vCPUs, summing to 3.8 min.", "r²SCAN single point, 15 runs (spin-polarised): from 8 s (16 atoms, 120 k-points, light settings) to 24 s (32 atoms, 60 k-points, light settings) on 16 vCPUs (AMD EPYC), summing to 3.9 min.", "r²SCAN relaxation, 5 runs (8 atoms, spin-polarised): from 11 s (120 k-points, 5 steps) to 74 s (240 k-points, 18 steps) on 16 vCPUs (AMD EPYC), summing to 2.6 min.", "r²SCAN single point (8 atoms, 240 k-points, spin-polarised, light settings): 3.6 min on 4 vCPUs (AMD EPYC).", "r²SCAN single point with band energies (8 atoms, 576 k-points, bands at 238 k-points, spin-polarised): 33 s on 16 vCPUs (AMD EPYC).", "Together these used 2.4 vCPU-hours."]}}